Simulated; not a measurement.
{"formula": "LaNiPt2Al4", "space_group": "R-3m", "property": "relaxed structure and formation energy", "method": {"name": "r²SCAN", "program": "dft", "known_error": "On alloys and other crystals with few anions or none in our tests, it missed measured formation enthalpies by 0.05 eV per atom and volumes by 1.5% on average. Its competing phases and elements may have used any of our builds. Put on one zero, their energies agreed within 0.13 meV per atom in nine of ten, but about one magnetic run in fifty ended in another state."}, "notes": ["A learned potential took the relaxation's first steps, and DFT finished it. No distortion of lower symmetry was looked for, except any that an order of spins or orbitals brings, so the crystal may be unstable against one.", "The values with spin–orbit coupling rest on a further run, with no atom moved. All the others leave it out.", "The hull is built from a list of measured and predicted phases of these elements, in the same method. Most of those were relaxed by a learned potential and then loosely by DFT, which in a few left the potential's cell as it was.", "In our tests the cohesive energies of 22 transition metals missed by 0.4 eV per atom on average, and a compound carries its elements' errors in proportion.", "The states at the Fermi level are averaged over about 0.1 eV.", "A label such as Al1 counts that element's sites, in the structure's order.", "The formation energy is relative to double hcp La, ferromagnetic fcc Ni, fcc Pt and fcc Al.", "Our list of phases has no other structure of this formula, so none was compared."], "values": {"formation_energy_eV_per_atom": -0.906, "energy_above_hull_meV_per_atom": 107, "cohesive_energy_eV_per_atom": 5.2, "band_gap_eV": 0.0, "states_at_fermi_level_per_eV_per_atom": 0.56, "unenhanced_sommerfeld_coefficient_mJ_per_K2_per_mol_of_atoms": 1.32, "density_g_per_cm3": 8.25, "volume_Å3_per_atom": 17.5, "magnetic_order": "none", "formation_energy_with_spin_orbit_eV_per_atom": -0.897, "band_gap_with_spin_orbit_eV": 0.0, "states_at_fermi_level_with_spin_orbit_per_eV_per_atom": 0.56, "dimensions_of_bonding": 3, "is_polar": false, "nearest_neighbours_Å": {"Ni–Al": 2.45, "Pt–Al": 2.53, "La–Al": 3.21}, "neighbours": {"La": "6 Al at 3.21 Å and 6 Pt at 3.70 Å", "Ni": "8 Al (2 at 2.45 and 6 at 2.57 Å) [cube]", "Pt": "7 Al (3 at 2.53, 1 at 2.59 and 3 at 2.61 Å), 3 Ni at 3.00 Å and 3 La at 3.70 Å", "Al1": "3 Ni at 2.57 Å, 4 Pt (1 at 2.59 and 3 at 2.61 Å) and 6 Al (3 at 2.93 and 3 at 2.94 Å)", "Al2": "1 Ni at 2.45 Å, 3 Pt at 2.53 Å, 3 Al at 2.93 Å and 3 La at 3.21 Å"}, "lowest_mixture_of_other_formulas": [{"formula": "LaPt3Al5", "space_group": "Pnma", "share_of_atoms": 0.482, "formation_energy_eV_per_atom": -1.117, "structure_is_by_analogy": true}, {"formula": "NiAl", "space_group": "Pm-3m", "share_of_atoms": 0.25, "formation_energy_eV_per_atom": -0.676, "structure_is_from": "the Materials Project"}, {"formula": "La3Pt4Al4", "space_group": "Immm", "share_of_atoms": 0.196, "formation_energy_eV_per_atom": -1.185, "structure_is_from": "Alexandria"}, {"formula": "LaPtAl2", "space_group": "Cmcm", "share_of_atoms": 0.071, "formation_energy_eV_per_atom": -1.019, "structure_is_by_analogy": true}], "energy_above_that_mixture_meV_per_atom": 107}, "structure": {"cell": {"a": 4.219, "c": 27.247}, "sites": [["La", "3a", 0, 0, 0], ["Ni", "3b", 0, 0, 0.5], ["Pt", "6c", 0, 0, 0.2312], ["Al", "6c", 0, 0, 0.1363], ["Al", "6c", 0, 0, 0.4101]], "relaxed_in": "r²SCAN", "before_relaxation": {"source": "a calculated one from the Alexandria database", "space_group": "R-3m", "cell": {"a": 4.247, "c": 27.245}, "sites": [["La", "3a", 0, 0, 0], ["Ni", "3b", 0, 0, 0.5], ["Pt", "6c", 0, 0, 0.2316], ["Al", "6c", 0, 0, 0.1359], ["Al", "6c", 0, 0, 0.4084]]}}, "notes_on_the_results": {"notes": ["No lower state came from starting with parallel or opposed spins."]}, "run_times": {"relaxation_and_ground_state": ["The learned potential PET-OMat, first guess at the structure, which DFT may not use (8 atoms): 9 s on 4 vCPUs (AMD EPYC).", "r²SCAN single point, 7 runs (8 atoms): from 9 s (338 k-points, light settings) to 18 s (338 k-points, spin-polarised, light settings) on 4 vCPUs (Intel Xeon), summing to 96 s.", "r²SCAN single point, 3 runs (16 atoms, spin-polarised, light settings): from 14 s (169 k-points) to 26 s (196 k-points) on 16 vCPUs (Intel Xeon), summing to 65 s.", "r²SCAN relaxation (8 atoms, 338 k-points, 6 steps): 10 s on 16 vCPUs (Intel Xeon).", "r²SCAN single point with band energies (8 atoms, 392 k-points, bands at 180 k-points): 7 s on 16 vCPUs (Intel Xeon).", "r²SCAN single point with density of states (8 atoms, 196 k-points, 1,568-point k-mesh for the density of states): 18 s on 4 vCPUs (Intel Xeon).", "r²SCAN+SOC single point with density of states (8 atoms, 196 k-points, 1,568-point k-mesh for the density of states): 15 s on 16 vCPUs (Intel Xeon).", "Together these used 34 vCPU-minutes."]}}